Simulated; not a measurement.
{"formula": "Ba2MgWO6", "space_group": "Fm-3m", "property": "point defect", "of": {"defect": "Al on Mg's site"}, "method": {"name": "r²SCAN supercell at one k-point, searched from several starting structures in PBEsol, corrected for its size, and set against HSE06's band edges", "program": "VASP 6.6.1, with our DFT code for the band edges and the permittivity, and pydefect 0.10.1 for the correction", "known_error": "Twenty donors' levels were 0.15 eV from measured ones on average, but the seven deeper than 0.1 eV were 0.4 off and the worst 1.4; formation energies were 0.5 eV off for Schottky and Frenkel pairs, nearly all in halides, and a like calculation of neutral oxygen vacancies was 0.8 eV off."}, "notes": ["Charges from +1 to −1 were calculated, in a supercell of 60 atoms whose images lie 9.9 Å apart. There, at one mean-value k-point, away from Γ, VASP relaxed nine defect structures with PBEsol, and then, with r²SCAN, the best at each charge that the defect held. A relaxation stops, often at its first step in the second functional, once it is predicted to gain under 4 meV more in the first or 8 meV in the second, and that gain is counted. One that runs out of steps may have up to 50 meV left. The size correction (after Kumagai and Oba) uses a static permittivity of 21.", "Only the nearest neighbours are listed, so longer bonds may be left out. In such a compound of W, HSE06's gap may be too wide as well as too narrow, and the levels' depths err with it. The edges' error also passes into the formation energies of charged states, and of those with a shallow or localised carrier.", "The remaining notes are on the crystal's structure and ground state.", "In a wide-gap oxide of Ti, V, Nb, Ta, Mo or W, the gap in r²SCAN is typically 0 to 15% below the measured edge of absorption, by our tests."], "caution": "Some of these results are doubtful; see the notes after them.", "values": {"host_band_gap_eV": 4.32, "stable_charges": [1, 0], "further_charges_may_be_stable": true, "transition_levels": [{"charges": "+1/0", "above_valence_band_eV": 3.78, "below_conduction_band_eV": 0.54, "kind": "electron localised at the defect"}], "formation_energy_with_fermi_level_at_valence_band_top_eV": {"+1": -2.87, "0": 0.91}, "formation_energy_with_fermi_level_in_mid_gap_eV": -0.71, "growth_for_these_energies": {"favours_the_defect": "most", "chemical_potentials_from_elements_at_0_K_eV": {"Al": -3.01, "Mg": -2.85}, "in_equilibrium_with": ["elemental W", "solid Ba₂WO₅ from the Materials Project", "solid BaAl₂O₄ from the Materials Project", "solid Ba₃W₂O₉ from the Materials Project"]}, "unpaired_electrons": {"+1": 0, "0": 1}, "capture_of_a_carrier": {"charge_before": 0, "captures": "hole", "zero_phonon_line_eV": 3.78, "relaxation_energy_eV": 0.88, "mean_phonon_energy_meV": 78, "huang_rhys_factor": 11.3, "classical_barrier_to_nonradiative_capture_eV": 2.4, "emission_peak_if_radiative_eV": 2.91, "emission_width_at_300_K_eV": 0.65}}, "structure": {"cell": {"a": 8.113}, "sites": [["Ba", "8c", 0.25, 0.25, 0.25], ["Mg", "4a", 0, 0, 0], ["W", "4b", 0.5, 0.5, 0.5], ["O", "24e", 0.262, 0, 0]], "relaxed_in": "r²SCAN", "starting_structure": "a measured one from the Crystallography Open Database"}, "ground_state": {"method": "r²SCAN", "program": "our DFT code", "energy_above_hull_meV_per_atom": 0, "magnetic_order": "none"}, "notes_on_the_results": {"notes": ["Aligned by the mean electrostatic potential, HSE06's valence-band top lies 0.75 eV below r²SCAN's, and its conduction-band bottom 0.36 eV above r²SCAN's, whose gap is 3.21 eV with the supercell's settings. These values leave out spin–orbit coupling, which narrows the ground state's gap by 0.03 eV. Unless it is said below, a deep level stays put while those edges move, so its depth changes by that edge's shift.", "At the level (+1/0) the electron is localised on a single W (one with 6 O neighbours). Its energy is taken from the orbital that it fills, in the distorted cell with that orbital empty, since r²SCAN would spread it out, and moves with the conduction-band bottom from r²SCAN to HSE06. It isn't known whether the defect can turn negative, since no starting structure put a second electron into the first one's distortion.", "At a charge of +1, it has 6 O at 2.01 Å, where Mg had 6 O at 2.13 Å. At a charge of 0 the defect has the localised electron. 70% of its orbital is on one W, with 19% in all on three O nearby. The W's 6 bonds to O, of 1.92 to 2.02 Å, lengthen by between 0.00 and 0.11 Å.", "At a charge of 0 the defect can capture a hole from the valence-band top, which frees 3.78 eV. The atoms then move, by 1.7 amu^½ Å in mass-weighted distance, and give 0.88 eV to phonons, so the emission peaks at 2.91 eV. Of that relaxation, 0.35 eV is the correction for the cell's size, mostly for the ions' polarisation beyond it. The motion and its forces are only those within the cell. By the forces that set off that motion, the phonons' mean energy is 78 meV, and so the Huang–Rhys factor is 11. That makes the band 0.61 eV wide at half its height in the cold, and 0.65 eV at 300 K. The two states' parabolas cross 2.4 eV up, which is the classical barrier to capture without light. Any error in HSE06's gap passes into these energies. Stiff modes rule the phonons' mean energy, so the Huang–Rhys factor is a lower bound. The hole is taken from its band's edge, though by this method it first traps itself in this crystal, by 0.46 eV, which would lower the zero-phonon line by as much. In our tests in GaN, this method's emission peaks were 0.15 to 0.9 eV too low.", "At a charge of −1 the extra electrons spread widely from each of the search's usual starting structures that settled in PBEsol, whose conduction band lies too low. So three distorted starting structures were relaxed again at a k-point where that band lies 0.07 eV higher. None gave a settled structure with those electrons localised in the gap. A DX centre isn't ruled out.", "By this method an electron also traps itself in the perfect crystal, by 0.35 eV, so no more than the rest of its depth binds it to the defect.", "O₂ is taken as no richer than at 1000 K and 1 bar, and all else is at 0 K. With the Fermi level less than 2.87 eV above the valence-band top its energy is below zero, so it would form until it had pushed the Fermi level back."]}, "run_times": {"this_property": ["Our DFT code, HSE06 single point (10 atoms, 4×4×4 k-mesh): 11 s on 16 vCPUs (AMD EPYC).", "Our DFT code, r²SCAN single point with band energies (10 atoms, 5×5×5 k-mesh, bands at 4 k-points): 7 s on 4 vCPUs (Intel Xeon Platinum 8488C).", "Our DFT code, r²SCAN DFPT Γ-point phonons, permittivity and Born charges with their ground state (10 atoms, 4×4×4 k-mesh, further k-points of its own for the field's response): 27 s on 4 vCPUs (AMD EPYC).", "pydefect, finite-size charge corrections, 13 runs: 2 to 3 s each on 4 vCPUs (AMD EPYC), summing to 36 s.", "Its runs, timed or not, include those on the perfect crystal, and any on an element, but not those behind its hull of competing phases."]}}